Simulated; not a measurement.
{"formula": "CsV2O5", "space_group": "P2_1/c", "property": "Bader charges", "method": {"name": "r²SCAN+U (U = 1 eV on V), with Bader's analysis of the density", "program": "our DFT code", "known_error": "In our tests on over 100 crystals, our DFT code's and VASP's mean charges of an element differed by 0.01 e in the median, and by about 0.3 e at most, in perchlorates, where our DFT code's match a calculation with all the electrons."}, "notes": ["Sites are numbered by element in the order of the structure's list, and are given only where an element's atoms differ by 0.05 e or more.", "A Bader charge is not an oxidation state: in a salt it's usually smaller, and in an alloy it also counts how the atoms share the space.", "Our own script averages the atoms' charges, and gives any maximum of the density on a bond between two like atoms of a non-metal or metalloid to those atoms.", "The remaining notes are on the crystal's structure and ground state.", "r²SCAN+U can choose the wrong magnetic order, or give one to a crystal that really has none.", "A U can give moments to a compound with one d electron that really has none, as it does the metal SrVO₃, and VO₂, whose ions really pair."], "structure": {"cell": {"a": 7.206, "b": 9.827, "c": 7.8, "beta": 90.81}, "sites": [["Cs", "4e", 0.1064, 0.1242, 0.2276], ["V", "4e", 0.3775, 0.7054, 0.5116], ["V", "4e", 0.385, 0.0234, 0.6641], ["O", "4e", 0.169, 0.6799, 0.5832], ["O", "4e", 0.1782, 0.077, 0.6192], ["O", "4e", 0.3878, 0.6294, 0.3127], ["O", "4e", 0.4316, 0.6141, 0.9793], ["O", "4e", 0.4567, 0.1327, 0.859]], "relaxed_in": "r²SCAN+U (U = 1 eV on V)", "starting_structure": "a calculated one from the Materials Project"}, "values": {"mean_charges_e": {"Cs": 0.91, "V": 2.21, "O": -1.06}, "charges_of_unlike_sites_e": {"V1": 2.28, "V2": 2.13, "O1": -0.96, "O2": -0.95, "O3": -1.11, "O4": -1.21, "O5": -1.09}, "mean_basin_volumes_Å3": {"Cs": 36.7, "V": 7.7, "O": 17.0}}, "ground_state": {"method": "r²SCAN+U", "program": "our DFT code", "energy_above_hull_meV_per_atom": 0, "magnetic_order": "antiferromagnetic"}, "run_times": {"this_property": ["Our DFT code, r²SCAN+U single point with Bader charges (64 atoms, 54 k-points, spin-polarised): 12 min on 16 vCPUs (AMD EPYC)."]}}